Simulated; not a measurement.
{"formula": "Pu2F5", "space_group": "C2/c", "property": "effective masses", "method": {"name": "r²SCAN without spin–orbit coupling or phonons, as the bare bands' conductivity masses, averaged over each edge's carriers at 300 K", "program": "The DFT code and BoltzTraP2 26.3.1"}, "notes": ["A carrier's mass is the harmonic mean over directions.", "The distance to the next band is the least at one k-point, among the states within 0.1 eV of the edge.", "The moments are held in their order, which a real crystal may have lost at 300 K. Another order, even of nearly the same energy, can halve or double a heavy mass.", "Values are capped at 50 mₑ. A heavier mass is only rough, and the interpolation's noise can make it far too light.", "In reality an actinide's 5f bands are much changed by spin–orbit coupling and by correlation, which are left out, so the figures for any edge that is made of them are only a rough guide.", "The remaining notes are on the crystal's structure and ground state.", "A partly filled 5f shell has several states in r²SCAN, and a calculation can end in one that is up to 0.1 eV per atom above the lowest, with another gap and another ranking of the magnetic orders.", "r²SCAN puts the filled 5f levels of plutonium too high and the empty ones too low, so the real gap may be much wider than r²SCAN's, as it was by 1.5 to 2 eV in our tests of three dioxides.", "r²SCAN can choose the wrong magnetic order, or give one to a crystal that really has none."], "caution": "Some of these results are doubtful; see the notes after them.", "structure": {"cell": {"a": 13.014, "b": 4.615, "c": 6.964, "beta": 100.29}, "sites": [["Pu", "8f", 0.1104, 0.1851, 0.0807], ["F", "4e", 0, 0.8484, 0.25], ["F", "8f", 0.0796, 0.3223, 0.4319], ["F", "8f", 0.2222, 0.0806, 0.8417]], "relaxed_in": "r²SCAN", "starting_structure": "a calculated one from the Alexandria database"}, "values": {"electron_mass_mₑ": "over 50", "electron_masses_by_direction_mₑ": {"along b": "over 50", "at 8° from [101]": "over 50", "at 26° from [10−1]": "over 50"}, "electron_density_of_states_mass_mₑ": 43, "effective_density_of_conduction_states_at_300_K_per_cm3": 7.1e+21, "distance_to_the_next_conduction_band_of_its_spin_eV": 0.0, "hole_mass_mₑ": "over 50", "hole_masses_by_direction_mₑ": {"along b": "over 50", "at 5° from the normal to the bc plane": "over 50", "at 5° from c": "over 50"}, "hole_density_of_states_mass_mₑ": 39, "effective_density_of_valence_states_at_300_K_per_cm3": 6e+21, "distance_to_the_next_valence_band_of_its_spin_eV": 0.0}, "ground_state": {"method": "r²SCAN", "program": "dft", "energy_above_hull_meV_per_atom": 30, "magnetic_order": "antiferromagnetic"}, "notes_on_the_results": {"notes": ["Electrons: 790 mₑ along b, 1800 at 8° from [101] and 4400 at 26° from [10−1], with a harmonic mean of 1500. Their density-of-states mass, with all bands and valleys, is 43.3 mₑ. Two bands of one spin meet at the edge, to within 5 meV.", "Holes: 73 mₑ along b, 1300 at 5° from the normal to the bc plane and 1500 at 5° from c, with a harmonic mean of 200. Their density-of-states mass, with all bands and valleys, is 38.5 mₑ. Two bands of one spin meet at the edge, to within 5 meV.", "The gap of these bands, 0.58 eV, is well under HSE06's, 1.52, so their edges may be other states than the real ones, or have other shapes.", "The magnetic cell is twice as large as the crystal's primitive cell. That folds the bands, so the next band can be the same one, brought from another wavevector.", "A check of the slopes at some points suggests that the interpolation makes the holes about 10% too heavy.", "The remaining notes are on the crystal's structure and ground state.", "Another structure of this formula, one from Alexandria in space group Ibam, lies 30 meV per atom below the crystal.", "The ground state's moments on plutonium are the spins alone, without the orbital moments that spin–orbit coupling brings. The real moments on plutonium, and their order, may be quite different, or they may vanish.", "The ground state's band edges weren't searched for again with spin–orbit coupling, so its gap with that may be too wide."], "on_the_method": {"known_error": "We have no test on magnets or on bands as narrow as its electrons' and holes', whose masses depend strongly on the functional, and whose real carriers often hop as small polarons."}}, "run_times": {"this_property": ["r²SCAN single point with band energies, 5 runs (28 atoms, 96 k-points, spin-polarised): from 73 s (bands at 45 k-points) to 4.6 min (bands at 320 k-points) on 16 vCPUs, summing to 14 min.", "BoltzTraP2, band interpolation and Boltzmann transport (28 atoms, 32 bands, 45 irreducible k-points): 9 s on 4 vCPUs (Intel Xeon).", "Together these used 3.6 vCPU-hours."]}}